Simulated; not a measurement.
{"film": "amorphous Si₂N₂O", "guest": "Ta", "charge": "0", "method": "Plane-wave PAW DFT in our DFT code, at Γ, in fixed periodic cells with one added atom of the guest. Many starts were proposed by a learned potential, and r²SCAN found every structure here, with a cutoff of 330 eV, coarse grids and a held total spin. Energies are single points at those structures, with a free spin and the program's search for lower electronic states, in r²SCAN, r²SCAN+rVV10 and PBEsol at 570 eV, and in HSE06 and DD-PBE0 at 510 eV. (The cutoffs are smooth, and the program's warnings quote their upper ends, 10% higher.) Another method may prefer another site, spin or path than r²SCAN's. DD-PBE0 is PBE0 with 1/ε∞ of exact exchange, here 0.3. A full shell with a wide gap was tested for a magnetic state only in r²SCAN. There is no spin–orbit coupling, and no thermal or zero-point term. A cell's highest filled and lowest empty Kohn–Sham levels are given where they lie at the guest, shifted for its images, which can put them outside the gap.", "cells": "The film is modelled by 6 periodic cells, with no surface, which were chosen from 32 for a low energy, a wide gap and few dangling bonds. First the learned potential PET-MAD-S 1.6 quenched 1 from the melt at a median rate of about 60 K/ps, with springs to keep hot anions from pairing; learned NEP potentials quenched 5 from the melt at a median rate of about 4 K/ps and a chosen density, with springs against gas molecules, and the learned PET-MAD-S 1.6 annealed those. r²SCAN, in an earlier build of our DFT code, then aged each by keeping whichever of over 100 local disturbances lowered it, and r²SCAN+rVV10 relaxed it to zero stress. This record uses 3 of them.", "check_against_measurements": "This film and charge haven't been checked. In the method's main check, which it missed, singly charged ions' barriers in SiO₂ and As₂Se₃ were about a quarter too low. Six looser comparisons were from 56% too low to 31% too high, and four disputed or doubtful measurements were missed by factors of 2 to 9.", "known_errors": "Cells' barriers scatter by a median 21% of their mean. A missed chain leaves a barrier too high, and a missed site too low. Searched twice as hard from another seed, 11 barriers under 2.8 eV moved by a mean of 7% (37% at worst). Higher ones are usually too high: 11 moved by a mean of 12% (39% at worst), mostly downwards. The RPA, at r²SCAN's structures, differed from 113 full shells' barriers by a mean of 4%, and VASP's r²SCAN from 14 barriers by 1%. In cells four times as large, 9 barriers at charge +1 moved by a mean of 1.4%, and 3 other saddles weren't found again. Real films have rarer and deeper traps, and other defects, than a few small cells do.", "film_alone": {"atoms_in_a_cell": {"N": 44, "O": 22, "Si": 44}, "density_g_per_cm3": 2.84, "r²SCAN_permittivity_at_Γ_as_a_median_of_three_cells": {"static": 6.3, "optical": 3.3}, "gap_at_Γ_eV": {"r²SCAN": 3.74, "r²SCAN+rVV10": 3.68, "PBEsol": 3.19, "HSE06": 4.68, "DD-PBE0": 5.89}, "flaws_summed_over_these_cells": {"O with 3 bonds": 1, "Si with 5 bonds": 1, "N with 4 bonds": 1, "N with 2 bonds": 1}}, "definitions": "A cell's barrier is the highest top on the lowest chain of hops found that takes the guest from its lowest site to a site at least 10 Å away, and counts from the lowest site. The search, in r²SCAN, pulled the guest from the low sites in many directions, ran elastic bands between some of them, converged the saddles that mattered, and relaxed to both sides of each. The other methods were run only at the first site and r²SCAN's one or two highest tops, so they can miss their own highest. It's that atom's own barrier, with no field and no other defect. The charge is the whole cell's, and the barrier has no correction for its images. The film's strain energy is that of its atoms as they stand, with the guest taken away, over the untouched film. Its lasting change compares the last site with the first, each emptied and relaxed. Two of the film's atoms count as bonded up to 0.33 Å over their covalent radii's sum, unless both are Si, Ge, B or P and they share two or more N, O or C neighbours. A bond is listed as broken or made only if their distance also changes by over 0.5 Å, and a metal's contacts with metals, Si or Ge aren't listed.", "this_charge's_mean_energy_over_the_stablest_at_mid-gap_eV": {"r²SCAN": 0.2, "HSE06": 0.4}, "mean_barrier_eV": {"r²SCAN": 5.33, "r²SCAN+rVV10": 5.34, "PBEsol": 4.94, "HSE06": 5.4, "DD-PBE0": 5.53}, "methods_spread_percent_of_r²SCAN's": 11, "methods_agree_on_the_cells'_order": true, "rates": {"about": "log₁₀ of the rate a second of such a move, from each method's mean barrier, with an assumed prefactor of 10¹³ a second, no field, and the film and the charge unchanged. An error of 0.2 eV is 1.5 powers of ten at 400 °C.", "100 °C": {"r²SCAN": -59.0, "r²SCAN+rVV10": -59.1, "PBEsol": -53.7, "HSE06": -59.9, "DD-PBE0": -61.7, "r²SCAN's_slowest_and_fastest_cells": [-65.1, -50.4]}, "400 °C": {"r²SCAN": -26.9, "r²SCAN+rVV10": -27.0, "PBEsol": -24.0, "HSE06": -27.4, "DD-PBE0": -28.4, "r²SCAN's_slowest_and_fastest_cells": [-30.3, -22.2]}}, "by_cell": {"cell 1": {"search": "10 paths that a learned potential proposed, 286 pulls (108 of them drawing together atoms of the film that had lost a bond) and 18 bands met 196 sites and 38 converged saddles, in 13,766 force calls, of which the last 7,336 gained little or nothing.", "barrier_eV": {"r²SCAN": 4.7, "r²SCAN+rVV10": 4.74, "PBEsol": 4.33, "HSE06": 4.78, "DD-PBE0": 4.87}, "r²SCAN": {"lowest_site": {"film's_bonds_changed": {"broken": {"Si–N": 3}}, "neighbours_Å": "N 1.99, N 2.05, N 2.14, O 2.36, Si 2.64, N 2.80", "guest's_Bader_charge_e": 2.06, "cell's_moment_μB": 1.0, "highest_filled_level": {"over_the_film's_valence_edge_eV": 1.01, "share_on_the_guest": 0.16}, "lowest_empty_level": {"over_the_film's_valence_edge_eV": 2.6, "share_on_the_guest": 0.04}, "film's_strain_energy_eV": 10.14, "atoms_within_3.6_Å_of_the_guest_xyz": "N 1.82 0.20 0.78; N -0.22 1.25 -1.61; N -1.53 -0.75 1.29; O -1.37 -0.94 -1.68; Si 1.45 1.93 0.64; Si 1.73 -1.19 -1.60; Si -1.86 0.72 -1.85; N -2.48 1.30 -0.24; Si -2.91 0.21 1.11; Si 0.27 2.90 -1.52; O 0.14 -0.70 3.32; Si -1.31 -1.34 2.91; Si -0.72 -1.76 -3.03; Si 3.18 -0.42 1.61"}, "highest_top": {"distance_from_the_lowest_site_Å": 4.2, "film's_bonds_changed_since_then": {"broken": {"Si–N": 2}, "made": {"Si–N": 3}}, "neighbours_Å": "N 2.12, O 2.23, O 2.30, Si 2.34, N 2.35, Si 2.36, N 2.43", "guest's_Bader_charge_e": 1.4, "cell's_moment_μB": 1.0, "guest's_Hirshfeld_moment_μB": 0.71, "highest_filled_level": {"over_the_film's_valence_edge_eV": 2.03, "share_on_the_guest": 0.57}, "lowest_empty_level": {"over_the_film's_valence_edge_eV": 3.38, "share_on_the_guest": 0.49}, "film's_strain_energy_eV": 7.51, "atoms_within_3.6_Å_of_the_guest_xyz": "N 0.12 0.52 2.05; O -0.99 -1.64 1.16; O -1.46 -1.21 -1.30; Si 0.70 2.12 -0.71; N -1.77 1.36 -0.73; Si 2.29 0.56 0.19; N 2.02 -1.16 0.69; Si 0.73 -1.90 1.67; Si -0.62 2.04 1.94; N 2.25 1.15 -1.40; Si -2.35 0.15 -1.76; Si -1.88 -2.28 -0.07; N 0.22 2.96 0.73"}, "hops": [{"top_eV": 4.39, "neighbours_at_the_top_Å": "O 1.81, N 2.06, O 2.35, N 2.43, Si 2.66, N 2.75", "next_site_eV": 1.86, "neighbours_there_Å": "O 1.72, O 2.27, Si 2.52, Si 2.55", "guest_moves_Å": 3.4, "film's_largest_move_Å": 2.3, "lesser_sites_passed": 6}, {"top_eV": 4.16, "neighbours_at_the_top_Å": "N 1.97, O 2.13, Si 2.39, N 2.41, O 2.76, N 2.90", "next_site_eV": 0.69, "neighbours_there_Å": "N 1.80, O 2.39, N 2.42, Si 2.47, Si 2.51, O 2.76", "guest_moves_Å": 4.4, "film's_largest_move_Å": 2.3, "lesser_sites_passed": 3}, {"top_eV": 4.3, "neighbours_at_the_top_Å": "O 2.12, N 2.17, O 2.24, Si 2.31, Si 2.43, N 2.58, N 2.59", "next_site_eV": 3.19, "neighbours_there_Å": "N 2.03, N 2.06, O 2.15, O 2.27, Si 2.44, Si 2.46", "guest_moves_Å": 1.7, "film's_largest_move_Å": 1.9}, {"top_eV": 4.7, "neighbours_at_the_top_Å": "N 2.12, O 2.23, O 2.30, Si 2.34, N 2.35, Si 2.36, N 2.43", "next_site_eV": 1.62, "neighbours_there_Å": "O 1.89, N 1.97, Si 2.60, Si 2.62, N 2.85", "guest_moves_Å": 3.0, "film's_largest_move_Å": 2.2, "lesser_sites_passed": 4}, {"top_eV": 3.85, "neighbours_at_the_top_Å": "N 1.93, O 2.35, O 2.73, N 2.76", "next_site_eV": 2.41, "neighbours_there_Å": "O 2.17, N 2.31, Si 2.43, N 2.45, Si 2.48, N 2.70, O 2.84", "guest_moves_Å": 1.8, "film's_largest_move_Å": 0.7, "lesser_sites_passed": 1}, {"top_eV": 4.63, "neighbours_at_the_top_Å": "O 1.93, N 2.38, Si 2.48, N 2.52, Si 2.53, N 2.86", "next_site_eV": 1.66, "neighbours_there_Å": "N 1.93, N 1.96, N 2.18, N 2.19, Si 2.52, N 2.84", "guest_moves_Å": 3.8, "film's_largest_move_Å": 2.5, "lesser_sites_passed": 6}], "film's_bonds_changed_at_the_end": {"broken": {"Si–N": 3}, "made": {"Si–N": 3}}, "lasting_change_in_the_film_eV": 0.0}}, "cell 2": {"search": "13 paths that a learned potential proposed, 392 pulls (153 of them drawing together atoms of the film that had lost a bond) and 17 bands met 245 sites and 47 converged saddles, in 18,896 force calls, of which the last 7,287 gained little or nothing.", "barrier_eV": {"r²SCAN": 5.52, "r²SCAN+rVV10": 5.54, "PBEsol": 5.15, "HSE06": 5.56, "DD-PBE0": 5.72}, "r²SCAN": {"lowest_site": {"film's_bonds_changed": {"broken": {"Si–N": 4}, "made": {"Si–O": 1, "Si–Si": 1}}, "neighbours_Å": "N 2.03, N 2.05, N 2.07, N 2.26, Si 2.53, N 2.95", "cell's_moment_μB": 1.0, "guest's_Hirshfeld_moment_μB": 0.65, "highest_filled_level": {"over_the_film's_valence_edge_eV": 2.44, "share_on_the_guest": 0.53}, "lowest_empty_level": {"over_the_film's_valence_edge_eV": 3.79, "share_on_the_guest": 0.39}, "film's_strain_energy_eV": 9.26, "atoms_within_3.6_Å_of_the_guest_xyz": "N -1.45 -0.02 -1.42; N 0.89 -1.73 0.64; N -1.59 0.32 1.28; N 1.14 0.01 -1.95; Si 0.04 2.52 -0.20; Si -0.26 -0.56 -2.56; N 2.76 1.04 -0.03; Si -2.68 -0.99 1.41; Si 2.67 0.54 -1.67; Si 0.58 -3.15 -0.27; N -1.78 2.72 -0.09; Si -2.44 1.86 1.20; Si 1.84 -1.87 2.02; N -1.07 -3.16 -0.90; Si -3.08 -0.46 -1.54; N -0.13 3.12 -1.78"}, "highest_top": {"distance_from_the_lowest_site_Å": 2.0, "film's_bonds_changed_since_then": {"broken": {"Si–N": 2, "Si–O": 1, "Si–Si": 1}, "made": {"Si–N": 4}}, "neighbours_Å": "N 2.00, N 2.00, N 2.15, N 2.36, Si 2.37", "guest's_Bader_charge_e": 1.77, "cell's_moment_μB": 1.0, "guest's_Hirshfeld_moment_μB": 0.51, "highest_filled_level": {"over_the_film's_valence_edge_eV": 1.91, "share_on_the_guest": 0.32}, "lowest_empty_level": {"over_the_film's_valence_edge_eV": 2.97, "share_on_the_guest": 0.56}, "film's_strain_energy_eV": 9.36, "atoms_within_3.6_Å_of_the_guest_xyz": "N 1.55 0.03 1.26; N -1.09 0.74 -1.51; N 1.49 1.05 -1.15; N -1.22 -1.88 -0.73; Si -0.12 -2.26 0.70; Si -2.17 -0.53 -1.40; Si 2.57 0.72 0.12; Si 1.13 0.26 -2.76; Si 1.24 0.02 2.88; Si -1.49 2.37 -1.55; N -3.21 -0.01 -0.13; Si 1.47 2.78 -0.72; N -0.28 3.18 -0.52; N -0.41 0.14 3.30; O 1.17 -3.25 0.44"}, "hops": [{"top_eV": 5.52, "neighbours_at_the_top_Å": "N 2.00, N 2.00, N 2.15, N 2.36, Si 2.37", "next_site_eV": 3.19, "neighbours_there_Å": "N 1.95, O 2.01, N 2.04, N 2.29, O 2.46", "guest_moves_Å": 2.3, "film's_largest_move_Å": 2.6, "lesser_sites_passed": 9}, {"top_eV": 5.05, "neighbours_at_the_top_Å": "O 1.88, N 1.91, O 2.38, N 2.42, Si 2.51, Si 3.08", "next_site_eV": 2.58, "neighbours_there_Å": "O 1.88, N 1.96, N 2.00, N 2.20, Si 2.53", "guest_moves_Å": 3.9, "film's_largest_move_Å": 2.8, "lesser_sites_passed": 4}, {"top_eV": 4.71, "neighbours_at_the_top_Å": "N 1.89, O 1.92, N 1.98, N 2.12, Si 2.58", "next_site_eV": 2.7, "neighbours_there_Å": "O 1.90, N 1.97, N 2.05, N 2.06, N 2.47", "guest_moves_Å": 0.9, "film's_largest_move_Å": 1.1, "lesser_sites_passed": 2}, {"top_eV": 5.4, "neighbours_at_the_top_Å": "O 1.83, N 1.88, N 2.07, Si 2.60, N 2.60", "next_site_eV": 2.9, "neighbours_there_Å": "N 1.92, N 1.98, N 2.16, O 2.35, Si 2.41, N 2.51", "guest_moves_Å": 2.0, "film's_largest_move_Å": 2.6, "lesser_sites_passed": 2}, {"top_eV": 5.08, "top_is": "the highest point of a pull or a band, as no saddle converged", "neighbours_at_the_top_Å": "N 1.88, N 2.08, Si 2.38, O 2.46, Si 2.59, N 2.62, N 2.69, N 2.70", "next_site_eV": 4.0, "neighbours_there_Å": "N 1.91, N 2.09, N 2.33, Si 2.42, Si 2.48, O 2.49", "guest_moves_Å": 1.9, "film's_largest_move_Å": 1.5, "lesser_sites_passed": 4}, {"top_eV": 5.32, "neighbours_at_the_top_Å": "N 1.96, N 2.15, N 2.31, Si 2.33, Si 2.38, Si 2.59, N 2.63", "next_site_eV": 4.87, "neighbours_there_Å": "N 2.03, N 2.26, Si 2.30, N 2.34, Si 2.41, N 2.43, N 2.44, Si 2.54, N 2.54", "guest_moves_Å": 1.0, "film's_largest_move_Å": 1.6}], "film's_bonds_changed_at_the_end": {"broken": {"Si–N": 2, "Si–O": 1, "Si–Si": 1}, "made": {"Si–N": 5}}, "lasting_change_in_the_film_eV": 1.71}}, "cell 3": {"search": "9 paths that a learned potential proposed, 1022 pulls (438 of them drawing together atoms of the film that had lost a bond) and 38 bands met 387 sites and 90 converged saddles, in 37,015 force calls, of which the last 3,180 gained little or nothing.", "barrier_eV": {"r²SCAN": 5.78, "r²SCAN+rVV10": 5.75, "PBEsol": 5.35, "HSE06": 5.88, "DD-PBE0": 5.99}, "r²SCAN": {"lowest_site": {"film's_bonds_changed": {"broken": {"Si–N": 4, "Si–O": 1}, "made": {"Si–N": 2, "Si–O": 1, "Si–Si": 1}}, "neighbours_Å": "N 1.97, N 1.98, N 2.00, Si 2.47, N 2.96", "cell's_moment_μB": 1.0, "guest's_Hirshfeld_moment_μB": 0.75, "highest_filled_level": {"over_the_film's_valence_edge_eV": 1.46, "share_on_the_guest": 0.63}, "lowest_empty_level": {"over_the_film's_valence_edge_eV": 2.86, "share_on_the_guest": 0.52}, "film's_strain_energy_eV": 6.68, "atoms_within_3.6_Å_of_the_guest_xyz": "N 1.01 -1.68 -0.22; N 0.76 1.61 0.87; N -1.58 0.75 -0.97; Si 0.36 -0.12 -2.44; N 2.94 0.26 -0.03; Si -2.70 1.32 0.11; Si 2.63 -1.46 0.35; Si -1.09 1.56 -2.38; Si 2.42 1.44 1.21; Si 0.50 -2.69 -1.49; N -0.44 -1.72 -2.57; Si -0.21 2.89 1.41; N -3.04 0.05 1.23; N -1.89 2.65 0.99; O -0.14 2.86 -2.03; N 2.00 0.16 -2.88; N -1.02 0.43 3.33"}, "highest_top": {"distance_from_the_lowest_site_Å": 10.0, "film's_bonds_changed_since_then": {"broken": {"Si–N": 4, "Si–O": 2, "Si–Si": 1}, "made": {"Si–N": 5, "Si–O": 2}}, "neighbours_Å": "N 1.88, N 1.91, Si 2.35, Si 2.57, N 2.63", "guest's_Bader_charge_e": 1.53, "cell's_moment_μB": 1.0, "guest's_Hirshfeld_moment_μB": 0.69, "highest_filled_level": {"over_the_film's_valence_edge_eV": 1.54, "share_on_the_guest": 0.58}, "lowest_empty_level": {"over_the_film's_valence_edge_eV": 3.06, "share_on_the_guest": 0.43}, "film's_strain_energy_eV": 9.75, "atoms_within_3.6_Å_of_the_guest_xyz": "N 0.45 -1.71 -0.66; N 1.31 1.18 0.75; Si -0.65 1.46 -1.72; Si -2.57 0.07 0.10; N -0.10 -0.06 -2.63; Si 0.40 2.71 0.45; O 0.67 2.39 -1.45; Si 0.11 -2.87 0.52; Si 0.07 -1.85 -2.31; N -0.65 -2.25 1.90; N -1.13 2.64 1.41; Si 2.98 1.38 0.70; N -2.94 -0.48 1.74; O -3.22 -0.91 -1.12"}, "hops": [{"top_eV": 4.07, "neighbours_at_the_top_Å": "N 1.87, N 1.95, N 1.96, N 2.62, Si 3.04", "next_site_eV": 2.24, "neighbours_there_Å": "N 1.95, N 2.28, N 2.31, Si 2.59, Si 2.59, N 2.85", "guest_moves_Å": 1.2, "film's_largest_move_Å": 1.3, "lesser_sites_passed": 6}, {"top_eV": 4.79, "neighbours_at_the_top_Å": "N 2.06, O 2.14, O 2.25, N 2.27, Si 2.45, O 2.46, N 2.54", "next_site_eV": 2.48, "neighbours_there_Å": "O 1.98, O 2.14, O 2.19, N 2.32, Si 2.47, N 2.48, Si 2.49", "guest_moves_Å": 6.0, "film's_largest_move_Å": 1.3, "lesser_sites_passed": 11}, {"top_eV": 4.19, "neighbours_at_the_top_Å": "O 2.11, O 2.19, N 2.19, O 2.24, Si 2.35, O 2.47, N 2.48", "next_site_eV": 1.28, "neighbours_there_Å": "O 1.90, N 2.01, Si 2.53, O 2.59, Si 2.68", "guest_moves_Å": 2.4, "film's_largest_move_Å": 3.1, "lesser_sites_passed": 3}, {"top_eV": 5.42, "neighbours_at_the_top_Å": "N 2.05, N 2.10, Si 2.38, Si 2.45, N 2.51, N 2.57, O 2.58", "next_site_eV": 3.15, "neighbours_there_Å": "N 2.02, N 2.11, N 2.33, Si 2.39, Si 2.58, N 2.78, N 2.79", "guest_moves_Å": 1.6, "film's_largest_move_Å": 2.2, "lesser_sites_passed": 2}, {"top_eV": 5.78, "top_is": "the highest point of a pull or a band, as no saddle converged", "neighbours_at_the_top_Å": "N 1.88, N 1.91, Si 2.35, Si 2.57, N 2.63", "next_site_eV": 0.88, "neighbours_there_Å": "N 2.00, N 2.00, N 2.02, Si 2.53, Si 2.57", "guest_moves_Å": 1.4, "film's_largest_move_Å": 1.3, "lesser_sites_passed": 2}, {"top_eV": 4.66, "top_is": "the highest point of a pull or a band, as no saddle converged", "neighbours_at_the_top_Å": "N 1.87, N 1.95, N 2.03, Si 2.71", "next_site_eV": 2.62, "neighbours_there_Å": "N 1.94, N 1.98, N 2.05, N 2.24, Si 2.63", "guest_moves_Å": 0.9, "film's_largest_move_Å": 1.8}], "film's_bonds_changed_at_the_end": {"broken": {"Si–N": 7, "Si–O": 4, "Si–Si": 1}, "made": {"Si–N": 7, "Si–O": 4}}, "lasting_change_in_the_film_eV": 2.92}}}, "doubts": ["Some of these results are doubtful; see the notes after them."], "notes_on_the_results": {"doubts": ["In cell 2 the guest leaves the film damaged, so a lower way probably exists, which may be a collective one.", "The highest top in cell 3 is the highest point of a pull or a band, as no saddle converged, so it's rough.", "At the lowest site in cell 3, the guest binds to or undoes a flaw of the cell's own (N with 2 bonds), which may hold some of the charge, and may be rarer in a real film.", "In cell 3 the guest leaves the film damaged, so a lower way probably exists, which may be a collective one."]}, "run_times": ["further relaxations at one charge, in r²SCAN at the searches' cutoff, in our DFT code, 3 runs (111 atoms): 146 to 154 s each on one H100.", "a stretch of the search for hops, in r²SCAN at the searches' cutoff, in our DFT code, 9 runs (111 atoms): 934 to 4,209 s each on one H100.", "searches for saddles and their ends with a learned potential, and not DFT, 6 runs (111 atoms): 667 to 862 s each on one shared H100.", "saddles from proposed paths, in r²SCAN at the searches' cutoff, in our DFT code, 3 runs (111 atoms): 448 to 634 s each on one H100.", "bands that could complete a lower chain, in r²SCAN at the searches' cutoff, in our DFT code, 3 runs (111 atoms): 93 to 183 s each on one H100.", "single points in r²SCAN, with the search for lower states, in our DFT code, 11 runs (110 to 111 atoms): 140 to 1,267 s each on 8 vCPUs (AMD EPYC 9755).", "single points in r²SCAN, then r²SCAN+rVV10, then PBEsol, with the search for lower states, in our DFT code, 8 runs (111 atoms): 171 to 373 s each on 8 vCPUs (AMD EPYC 9755).", "single points in HSE06, then DD-PBE0, with the search for lower states, in our DFT code, 8 runs (111 atoms): 24 to 40 s each on one H100.", "relaxations of the film with the guest taken out, in r²SCAN at the searches' cutoff, in our DFT code, 3 runs (110 atoms): 308 to 451 s each on 4 vCPUs (AMD EPYC 9755)."]}